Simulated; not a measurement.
{"formula": "SrZrSi2O7", "space_group": "P2_1/c", "property": "elastic stiffness", "method": {"name": "r²SCAN, from the stresses under strains of about 1% with the atoms relaxed, at 0 K", "program": "dft", "known_error": "In our tests of r²SCAN on semiconductors and insulators without moments, the bulk modulus was typically 6% from the measured one (167 crystals), and the shear modulus 4%, mostly too high (57)."}, "notes": ["The constants are the independent ones, in Voigt's notation, with x along a and y in the plane of a and b.", "The first three moduli are a polycrystal's, as Hill's means of Reuss's and Voigt's bounds, and they give the sound speeds and the Debye temperature. The hydrostatic bulk modulus is a single crystal's, in the limit of zero pressure. The minimum conductivity is Cahill's estimate of what vibrations alone would carry in the same solid fully disordered, at high temperature, and isn't the crystal's.", "An elastically stable crystal can still have unstable vibrations.", "The remaining notes are on the crystal's structure and ground state.", "The gap in r²SCAN is typically 20 to 30% too narrow, by our tests."], "values": {"bulk_modulus_GPa": 108, "shear_modulus_GPa": 54.0, "young_modulus_GPa": 139, "poisson_ratio": 0.29, "elastically_stable": true, "elastic_constants_GPa": {"C11": 206, "C12": 66.4, "C13": 71.0, "C22": 141, "C23": 89.3, "C33": 180, "C44": 93.8, "C55": 41.1, "C66": 54.5, "C15": -10.1, "C25": -4.9, "C35": 2.9, "C46": -11.1}, "density_g_per_cm3": 3.91, "hydrostatic_bulk_modulus_GPa": 106, "bulk_modulus_bounds_GPa": [106, 109], "shear_modulus_bounds_GPa": [50.2, 57.9], "universal_anisotropy_index": 0.79, "bulk_over_shear_modulus": 1.99, "young_moduli_along_x_y_z_GPa": [166, 90.4, 117], "linear_compressibilities_along_x_y_z_per_TPa": [2.69, 4.42, 2.29], "longitudinal_sound_speed_km_per_s": 6.78, "transverse_sound_speed_km_per_s": 3.72, "mean_sound_speed_km_per_s": 4.14, "debye_temperature_K": 519, "minimum_lattice_thermal_conductivity_W_per_m_K": 1.4}, "structure": {"cell": {"a": 7.782, "b": 8.085, "c": 10.087, "beta": 111.87}, "sites": [["Sr", "4e", 0.2168, 0.0181, 0.2052], ["Zr", "4e", 0.2437, 0.0112, 0.7543], ["Si", "4e", 0.1754, 0.7139, 0.9599], ["Si", "4e", 0.4353, 0.2477, 0.5421], ["O", "4e", 0.0251, 0.5921, 0.8498], ["O", "4e", 0.1317, 0.5944, 0.406], ["O", "4e", 0.196, 0.7053, 0.1251], ["O", "4e", 0.3103, 0.2301, 0.8752], ["O", "4e", 0.3285, 0.1345, 0.6176], ["O", "4e", 0.3678, 0.6553, 0.9384], ["O", "4e", 0.4884, 0.079, 0.1296]], "relaxed_in": "r²SCAN", "starting_structure": "a measured one from the Crystallography Open Database"}, "ground_state": {"method": "r²SCAN", "program": "dft", "energy_above_hull_meV_per_atom": 9, "magnetic_order": "none"}, "run_times": {"this_property": ["r²SCAN relaxation in a fixed cell for the elastic constants, 9 runs (44 atoms, 30 k-points): from 31 s (5 steps) to 55 s (6 steps) on 16 vCPUs (AMD EPYC), summing to 5.9 min."]}}